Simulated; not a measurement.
{"series": "IrF2* + H* → IrF* + HF* on Ir(211)", "what_changes": "the layer that covers the face", "about": "These values are gathered from the members' own records, and the series may have further members that aren't given here. A pair of members is compared in the methods that have both. The methods disagree on it if two put it in opposite orders, each by more than any stated margin, and it's otherwise too close to tell if one is within that margin. Signs are counted likewise. A percentage is null where the mean size is within the margin. Agreement between methods doesn't show that they're right.", "quantities": [{"quantity": "the top above the reactants, in eV", "methods_and_checks": ["Plane-wave PAW DFT. rev-vdW-DF2 made the structures and vibrations, from starts that learned potentials proposed, and r²SCAN+rVV10, optB88-vdW and RPBE are single points on those structures. optB88-vdW is close kin to rev-vdW-DF2, so their agreement shows little. RPBE has no dispersion, so it binds large fragments too weakly, to the slab and to each other. A star marks what is adsorbed. Energies are electronic, with no zero-point energy unless they say so. PET-MAD ran with D3 dispersion. A covered cell keeps its whole layer, and no barrier to getting through that is counted. Against 15 barriers of small molecules on Ru, Rh, Ir and NiAl, derived from measurements (three are those of functionals that match molecular beams, one of them RPBE), the mean absolute error was 0.41 eV (46% of the mean size) in rev-vdW-DF2, 0.50 (55%) in r²SCAN+rVV10, 0.35 (39%) in optB88-vdW and 0.16 (18%) in RPBE. On average rev-vdW-DF2 put the 7 from the gas 0.56 eV (77%) too low, the 5 splittings on the surface 0.29 eV (31%) too low and the 3 recombinations 0.28 eV (22%) too high. In rev-vdW-DF2, 29 differences between them of over 0.2 eV (0.87 on average) were 58% off, and 86% had the right sign. So rev-vdW-DF2 missed our pass mark (0.2 eV and 25%, with differences under 50% off and 85% right in sign). RPBE met it. Trends between faces are barely tested. No measured case had a halogen, a precursor or a large ligand, or was on Mo or a silicide. That check is of clean faces. Among spectators only two values were checked, water's binding among O on Ru and CO's barrier to burning among O on Rh (with 0.44 of a layer, against the measured 0.5), and the mean absolute error was 0.18 eV (20% of the mean size) in rev-vdW-DF2, 0.33 (37%) in r²SCAN+rVV10, 0.18 (21%) in optB88-vdW and 0.27 (30%) in RPBE. These are too few for a pass."], "members": [{"member": "none", "rev-vdW-DF2": 0.66, "r²SCAN+rVV10": 0.89, "optB88-vdW": 0.66, "RPBE": 0.64}, {"member": "N*, 4 in the cell, or 3.7 a nm²", "note": "Its own record lists doubts.", "rev-vdW-DF2": 0.2, "r²SCAN+rVV10": 0.4, "optB88-vdW": 0.17, "RPBE": 0.19}], "agreement": {"margin": 0.05, "all methods but RPBE": {"on_each_member's_sign": {"agree": 2, "disagree": 0}, "on_each_pair's_order": {"agree": 1, "disagree": 0}}, "all methods": {"on_each_member's_sign": {"agree": 2, "disagree": 0}, "on_each_pair's_order": {"agree": 1, "disagree": 0}}, "r²SCAN+rVV10 against rev-vdW-DF2": {"on_each_member's_sign": {"agree": 2, "disagree": 0}, "on_each_pair's_order": {"agree": 1, "disagree": 0}, "mean_difference": 0.215, "mean_absolute_difference_as_percent_of_the_mean_size": 50.0, "mean_absolute_difference_in_changes_between_members_as_percent_of_their_mean_size": 6.5}, "optB88-vdW against rev-vdW-DF2": {"on_each_member's_sign": {"agree": 2, "disagree": 0}, "on_each_pair's_order": {"agree": 1, "disagree": 0}, "mean_difference": -0.015, "mean_absolute_difference_as_percent_of_the_mean_size": 3.5, "mean_absolute_difference_in_changes_between_members_as_percent_of_their_mean_size": 6.5}, "RPBE against rev-vdW-DF2": {"on_each_member's_sign": {"agree": 2, "disagree": 0}, "on_each_pair's_order": {"agree": 1, "disagree": 0}, "mean_difference": -0.015, "mean_absolute_difference_as_percent_of_the_mean_size": 3.5, "mean_absolute_difference_in_changes_between_members_as_percent_of_their_mean_size": 2.2}}}]}